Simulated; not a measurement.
{"formula": "LaCuSe2", "space_group": "P2/m", "property": "Bader charges", "method": {"name": "r²SCAN+rVV10, with Bader's analysis of the density", "program": "our DFT code", "known_error": "In our tests on over 100 crystals, our DFT code's and VASP's mean charges of an element differed by 0.01 e in the median, and by about 0.3 e at most, in perchlorates, where our DFT code's match a calculation with all the electrons."}, "notes": ["A Bader charge is not an oxidation state: in a salt it's usually smaller, and in an alloy it also counts how the atoms share the space.", "Our own script averages the atoms' charges, and gives any maximum of the density on a bond between two like atoms of a non-metal or metalloid to those atoms.", "The remaining notes are on the crystal's structure and ground state.", "r²SCAN+rVV10 puts Cu's and Ag's filled d levels too high, so such a compound's gap is typically 0.6 to 1.1 eV too narrow, and can close."], "structure": {"cell": {"a": 6.525, "b": 4.221, "c": 7.366, "beta": 90.73}, "sites": [["La", "1a", 0, 0, 0], ["La", "1f", 0, 0.5, 0.5], ["Cu", "2m", 0.3601, 0, 0.3358], ["Se", "2m", 0.2651, 0, 0.6644], ["Se", "2n", 0.2658, 0.5, 0.1744]], "relaxed_in": "r²SCAN+rVV10", "starting_structure": "a calculated one from the Alexandria database"}, "values": {"mean_charges_e": {"La": 1.77, "Cu": 0.37, "Se": -1.07}, "mean_basin_volumes_Å3": {"La": 21.5, "Cu": 15.2, "Se": 32.4}}, "ground_state": {"method": "r²SCAN+rVV10", "program": "our DFT code", "energy_above_hull_meV_per_atom": 102, "magnetic_order": "none"}, "notes_on_the_results": {"notes": ["The remaining notes are on the crystal's structure and ground state.", "The crystal lies 102 meV per atom above another structure of this formula, a measured one (COD 1532579) in space group P2_1/c."]}, "run_times": {"this_property": ["Our DFT code, r²SCAN+rVV10 single point with Bader charges (8 atoms, 180 k-points): 27 s on 4 vCPUs (AMD EPYC)."]}}